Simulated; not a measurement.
{"formula": "Ba3Hf2S7", "space_group": "Cmmm", "property": "spin–orbit splittings at the band edges", "method": {"name": "r²SCAN with spin–orbit coupling", "program": "dft", "known_error": "In our tests on 11 semiconductors with no atom heavier than tellurium, r²SCAN's split-off energies were typically 5% under the measured ones (in Carrier and Wei, arXiv:cond-mat/0403409), while its gaps are usually too narrow, and its spin splittings have had only one test against measurement (Sakano et al., arXiv:1205.3005)."}, "notes": ["The bands, and so the gap, were made self-consistent with spin–orbit coupling, with no atom moved.", "The crystal has an inversion, which with time reversal keeps every level twofold, so no band's spins are split.", "Coordinates of k are in the reciprocal axes of the conventional cell."], "caution": "The crystal's structure or ground state is in some doubt; see the notes after the results.", "structure": {"cell": {"a": 5.012, "b": 25.292, "c": 4.871}, "sites": [["Ba", "2a", 0, 0, 0], ["Ba", "4i", 0, 0.1821, 0], ["Hf", "4j", 0, 0.3982, 0.5], ["S", "2c", 0.5, 0, 0.5], ["S", "4i", 0, 0.4015, 0], ["S", "4j", 0, 0.0959, 0.5], ["S", "4j", 0, 0.3001, 0.5]], "relaxed_in": "r²SCAN+rVV10", "starting_structure": "a calculated one from the Alexandria database"}, "values": {"r²SCAN_gap_without_the_coupling_eV": 0.94, "r²SCAN_gap_with_the_coupling_eV": 0.93, "valence_top_at": "near k = (0.5, 0.5, 0.08)", "conduction_bottom_at": "zone-boundary point k = (0, 1, 0)", "valence_spin_splitting_meV": 0, "valence_spin_splitting_coefficient_α_eV_Å": 0, "conduction_spin_splitting_meV": 0, "conduction_spin_splitting_coefficient_α_eV_Å": 0}, "ground_state": {"method": "r²SCAN+rVV10", "program": "dft", "energy_above_hull_meV_per_atom": 75, "magnetic_order": "none"}, "notes_on_the_results": {"notes": ["Without the coupling, neither edge is a threefold level that lies clear of the other bands, so no split-off energy is given.", "The remaining notes are on the crystal's structure and ground state.", "Another structure of this formula, one built by analogy with a form of Ba₃Zr₂S₇, in space group I4/mmm, lies 70 meV per atom below the crystal.", "At its size, the gap in r²SCAN+rVV10 is typically 20 to 40% too narrow, by our tests, and can be under half the real one."]}, "run_times": {"this_property": ["r²SCAN single point, 2 runs (12 atoms): 12 s (30 k-points) and 20 s (128 k-points) on 4 vCPUs (AMD EPYC).", "r²SCAN single point with band energies (12 atoms, 80 k-points, bands at 100 k-points): 15 s on 16 vCPUs (AMD EPYC).", "r²SCAN single point with band energies (12 atoms, 80 k-points, bands at 18 k-points): 19 s on 4 vCPUs (AMD EPYC).", "r²SCAN+SOC single point with band energies (12 atoms, 60 k-points, with a search for the band edges over many further k-points): 28 s on 16 vCPUs (AMD EPYC).", "Together these used 15 vCPU-minutes."]}}